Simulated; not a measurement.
{"formula": "La2Co2Si", "space_group": "C2/c", "property": "Bader charges", "method": {"name": "r²SCAN, with Bader's analysis of the density", "program": "our DFT code", "known_error": "In our tests on over 100 crystals, our DFT code's and VASP's mean charges of an element differed by 0.01 e in the median, and by about 0.3 e at most, in perchlorates, where our DFT code's match a calculation with all the electrons."}, "notes": ["A Bader charge is not an oxidation state: in a salt it's usually smaller, and in an alloy it also counts how the atoms share the space.", "Our own script averages the atoms' charges, and gives any maximum of the density on a bond between two like atoms of a non-metal or metalloid to those atoms.", "Electrons between the atoms, as in an electride, count as an atom's unless the density has a maximum there.", "The remaining notes are on the crystal's structure and ground state.", "r²SCAN puts the magnetic metals Cr, Fe and Co too low in energy beside many of their compounds, so one that has been made can seem unstable, most of all where that element is among its competing phases."], "caution": "The crystal's structure or ground state is in some doubt; see the notes after the results.", "structure": {"cell": {"a": 9.579, "b": 5.852, "c": 7.411, "beta": 109.06}, "sites": [["La", "8f", 0.1536, 0.1365, 0.163], ["Co", "8f", 0.1137, 0.3633, 0.5159], ["Si", "4e", 0, 0.6031, 0.25]], "relaxed_in": "r²SCAN", "starting_structure": "a guess, made by putting other elements into a known structure and scaling its cell"}, "values": {"mean_charges_e": {"La": 1.14, "Co": -0.86, "Si": -0.56}, "mean_basin_volumes_Å3": {"La": 22.3, "Co": 17.1, "Si": 19.4}}, "ground_state": {"method": "r²SCAN", "program": "our DFT code", "energy_above_hull_meV_per_atom": 136, "magnetic_order": "none"}, "notes_on_the_results": {"notes": ["The remaining notes are on the crystal's structure and ground state.", "Another structure of this formula, one from Alexandria in space group R-3m, lies 43 meV per atom below the crystal."]}, "run_times": {"this_property": ["Our DFT code, r²SCAN single point with Bader charges (10 atoms, 486 k-points): 12 s on 16 vCPUs (AMD EPYC)."]}}